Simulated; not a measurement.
{"series": "Capture at the (+3/+2) level of defects on a site of Mg in rock-salt MgO", "what_changes": "the atom that is put in", "about": "These values are gathered from the members' own records, and the series may have further members that aren't given here. A pair of members is compared in the methods that have both. The methods disagree on it if two put it in opposite orders, each by more than any stated margin, and it's otherwise too close to tell if one is within that margin. Signs are counted likewise. A percentage is null where the mean size is within the margin. Agreement between methods doesn't show that they're right.", "quantities": [{"quantity": "the level above the valence band, in eV", "methods_and_checks": ["DFT, in supercells of 120 to 224 sites, with the screened hybrid HSE06, r²SCAN with 1/ε∞ of exact exchange (DD-r²SCAN), the middle-range hybrid HISS and plain r²SCAN. Each has its own band edges and its own curves, along the line between the two charges' minima. A small v is a vacancy. HSE06's levels passed their lab check, missing 55 measured ones, mostly in Si, Ge and GaN, by 0.13 eV on average (10% of the gap), while HISS's and r²SCAN's failed it. HSE06's differences within a host missed by 0.14 eV, nearly their own mean size, its only three in oxides were about 0.4 eV too shallow, and no gate oxide or silicon nitride was checked."], "members": [{"member": "V_Mg", "note": "Its own record has further notes.", "HSE06": 0.44, "DD-r²SCAN": 0.93, "HISS": 0.45, "r²SCAN": 0.22}, {"member": "Nb_Mg", "note": "Its own record has further notes.", "HSE06": 2.65, "DD-r²SCAN": 3.52, "HISS": 3.04, "r²SCAN": 1.98}, {"member": "Tc_Mg", "note": "Its own record has further notes. It's outside the gap in r²SCAN.", "HSE06": 0.16, "DD-r²SCAN": 0.79, "HISS": 0.4, "r²SCAN": -0.38}, {"member": "Re_Mg", "note": "Its own record has further notes.", "HSE06": 1.08, "DD-r²SCAN": 1.84, "HISS": 1.47, "r²SCAN": 0.43}, {"member": "Os_Mg", "note": "Its own record has further notes.", "HSE06": 1.44, "DD-r²SCAN": 2.4, "HISS": 1.86, "r²SCAN": 0.82}, {"member": "Au_Mg", "HSE06": 0.75, "DD-r²SCAN": 1.61, "HISS": 1.23, "r²SCAN": 0.05}], "agreement": {"margin": 0.03, "all methods": {"on_each_member's_sign": {"agree": 5, "disagree": 1}, "on_each_pair's_order": {"agree": 14, "disagree": 1}}, "DD-r²SCAN against HSE06": {"on_each_member's_sign": {"agree": 6, "disagree": 0}, "on_each_pair's_order": {"agree": 15, "disagree": 0}, "mean_difference": 0.762, "mean_absolute_difference_as_percent_of_the_mean_size": 70.1, "mean_absolute_difference_in_changes_between_members_as_percent_of_their_mean_size": 20.1}, "HISS against HSE06": {"on_each_member's_sign": {"agree": 6, "disagree": 0}, "on_each_pair's_order": {"agree": 15, "disagree": 0}, "mean_difference": 0.322, "mean_absolute_difference_as_percent_of_the_mean_size": 29.6, "mean_absolute_difference_in_changes_between_members_as_percent_of_their_mean_size": 18.3}, "r²SCAN against HSE06": {"on_each_member's_sign": {"agree": 5, "disagree": 1}, "on_each_pair's_order": {"agree": 14, "disagree": 1}, "mean_difference": -0.567, "mean_absolute_difference_as_percent_of_the_mean_size": 52.1, "mean_absolute_difference_in_changes_between_members_as_percent_of_their_mean_size": 17.9}}}, {"quantity": "the mean of the two charges' relaxation energies, in eV", "methods_and_checks": ["DFT, in supercells of 120 to 224 sites, with the screened hybrid HSE06, r²SCAN with 1/ε∞ of exact exchange (DD-r²SCAN), the middle-range hybrid HISS and plain r²SCAN. Each has its own band edges and its own curves, along the line between the two charges' minima. A small v is a vacancy. These missed their lab check: 20 in HSE06, mostly in GaN, were too large by 0.17 eV on average (53% of their mean), as an offset and not a factor, though changes within a host were good to 28%."], "members": [{"member": "V_Mg", "note": "Its own record has further notes.", "HSE06": 1.11, "DD-r²SCAN": 1.21, "HISS": 1.21, "r²SCAN": 1.0}, {"member": "Nb_Mg", "note": "Its own record has further notes.", "HSE06": 1.26, "DD-r²SCAN": 1.35, "HISS": 1.35, "r²SCAN": 1.2}, {"member": "Tc_Mg", "note": "Its own record has further notes. r²SCAN's rests on an extended curve.", "HSE06": 1.1, "DD-r²SCAN": 1.21, "HISS": 1.21, "r²SCAN": 0.98}, {"member": "Re_Mg", "note": "Its own record has further notes.", "HSE06": 1.19, "DD-r²SCAN": 1.28, "HISS": 1.28, "r²SCAN": 1.1}, {"member": "Os_Mg", "note": "Its own record has further notes.", "HSE06": 1.12, "DD-r²SCAN": 1.2, "HISS": 1.21, "r²SCAN": 1.06}, {"member": "Au_Mg", "HSE06": 1.54, "DD-r²SCAN": 1.7, "HISS": 1.71, "r²SCAN": 1.29}], "agreement": {"margin": 0.03, "all methods": {"on_each_member's_sign": {"agree": 6, "disagree": 0}, "on_each_pair's_order": {"agree": 12, "disagree": 0, "too_close_to_tell": 3}}, "DD-r²SCAN against HSE06": {"on_each_member's_sign": {"agree": 6, "disagree": 0}, "on_each_pair's_order": {"agree": 12, "disagree": 0, "too_close_to_tell": 3}, "mean_difference": 0.105, "mean_absolute_difference_as_percent_of_the_mean_size": 8.6, "mean_absolute_difference_in_changes_between_members_as_percent_of_their_mean_size": 17.3}, "HISS against HSE06": {"on_each_member's_sign": {"agree": 6, "disagree": 0}, "on_each_pair's_order": {"agree": 12, "disagree": 0, "too_close_to_tell": 3}, "mean_difference": 0.108, "mean_absolute_difference_as_percent_of_the_mean_size": 8.9, "mean_absolute_difference_in_changes_between_members_as_percent_of_their_mean_size": 17.3}, "r²SCAN against HSE06": {"on_each_member's_sign": {"agree": 6, "disagree": 0}, "on_each_pair's_order": {"agree": 12, "disagree": 0, "too_close_to_tell": 3}, "mean_difference": -0.115, "mean_absolute_difference_as_percent_of_the_mean_size": 9.4, "mean_absolute_difference_in_changes_between_members_as_percent_of_their_mean_size": 42.3}}}, {"quantity": "the classical barrier to capturing a hole, in eV, where the level is in the gap and the curves give one under 2.5", "methods_and_checks": ["DFT, in supercells of 120 to 224 sites, with the screened hybrid HSE06, r²SCAN with 1/ε∞ of exact exchange (DD-r²SCAN), the middle-range hybrid HISS and plain r²SCAN. Each has its own band edges and its own curves, along the line between the two charges' minima. A small v is a vacancy. These missed their lab check: half of 16 in HSE06 were 0.12 to 2.3 eV where the measured activation energy is under 0.09, so a high one doesn't show that the real capture is slow."], "members": [{"member": "V_Mg", "note": "Its own record has further notes.", "DD-r²SCAN": 0.02}, {"member": "Nb_Mg", "note": "Its own record has further notes."}, {"member": "Tc_Mg", "note": "Its own record has further notes.", "DD-r²SCAN": 0.03}, {"member": "Re_Mg", "note": "Its own record has further notes. HSE06's, DD-r²SCAN's, HISS's and r²SCAN's rest on an extended curve.", "HSE06": 0.0, "DD-r²SCAN": 0.06, "HISS": 0.01}, {"member": "Os_Mg", "note": "Its own record has further notes.", "HSE06": 0.02, "HISS": 0.09, "r²SCAN": 0.01}, {"member": "Au_Mg", "DD-r²SCAN": 0.0, "HISS": 0.03}]}]}